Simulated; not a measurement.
{"formula": "C5H3CuN5O2", "space_group": "C2/c", "property": "electric field gradients and quadrupole couplings", "method": {"name": "r²SCAN+rVV10", "program": "dft", "known_error": "In our tests on 74 crystals, none a known magnet or with a U, 83 quadrupole couplings lay typically 10% from the measured ones, but small ones can be far off, and in four salts with nearly degenerate d orbitals Fe's Mössbauer splittings were mostly 1.6 to 3 times too large."}, "notes": ["The gradients are for atoms at rest. Vzz is the tensor's principal value of largest size. A coupling is the size of eQVzz/h, for the isotope's tabulated quadrupole moment Q (Stone, IAEA, INDC(NDS)-0833, 2021). A site's number counts its element's sites in the structure's order.", "The gradients are those of the magnetic state, whose order, uneven filling of the orbitals or slight distortion can give a site a gradient or an asymmetry that the structure's symmetry forbids. Where it makes a site's atoms differ, the largest is given. An NQR line leaves out the hyperfine field of that order, which would split it.", "Our tests had no ²H, and no ¹⁴N in a molecule. Where water or a CH₃, NH₃ or NH₄ group turns, a measured coupling is an average, and can be far smaller.", "The remaining notes are on the crystal's structure and ground state.", "r²SCAN makes azides too stable beside N₂. So an azide can seem stable though the real one would release energy by giving off N₂.", "Without a U, the gap in r²SCAN+rVV10 of a compound with moments on an open d shell can be several times too narrow.", "r²SCAN+rVV10 can choose the wrong magnetic order, or give one to a crystal that really has none."], "caution": "Some of these results are doubtful; see the notes after them.", "structure": {"cell": {"a": 9.862, "b": 11.284, "c": 12.748, "beta": 99.28}, "sites": [["Cu", "4e", 0, 0.1054, 0.25], ["Cu", "4e", 0, 0.8224, 0.25], ["C", "8f", 0.0441, 0.2877, 0.0858], ["C", "8f", 0.1237, 0.3661, 0.0384], ["C", "8f", 0.2113, 0.3156, 0.683], ["C", "8f", 0.2293, 0.2453, 0.2135], ["C", "8f", 0.2609, 0.3773, 0.0825], ["O", "8f", 0.0863, 0.2953, 0.6503], ["O", "8f", 0.2083, 0.1232, 0.3601], ["N", "8f", 0.0599, 0.0232, 0.6579], ["N", "8f", 0.0978, 0.2283, 0.1738], ["N", "8f", 0.1796, 0.0283, 0.6495], ["N", "8f", 0.1869, 0.1844, 0.8306], ["N", "8f", 0.2059, 0.4631, 0.3579], ["H", "8f", 0.0628, 0.2712, 0.4459], ["H", "8f", 0.0809, 0.4141, 0.9675], ["H", "8f", 0.1687, 0.0647, 0.9498]], "relaxed_in": "r²SCAN+rVV10", "starting_structure": "a measured one from the Crystallography Open Database"}, "values": {"sites": {"Cu1": {"Vzz_1e21_V_per_m2": -16.2, "asymmetry": 0.06, "Vzz_axis": "at 83° to its shortest bond (to N)", "isotope": "63Cu", "quadrupole_coupling_size_MHz": 86.3, "highest_NQR_line_MHz": 43.2}, "Cu2": {"Vzz_1e21_V_per_m2": 18.1, "asymmetry": 0.07, "Vzz_axis": "towards a neighbouring N", "isotope": "63Cu", "quadrupole_coupling_size_MHz": 96.3, "highest_NQR_line_MHz": 48.2}, "C1": {"Vzz_1e21_V_per_m2": 4.18, "asymmetry": 0.77}, "C2": {"Vzz_1e21_V_per_m2": 3.48, "asymmetry": 0.27}, "C3": {"Vzz_1e21_V_per_m2": 3.14, "asymmetry": 0.14}, "C4": {"Vzz_1e21_V_per_m2": 2.79, "asymmetry": 0.95}, "C5": {"Vzz_1e21_V_per_m2": 4.16, "asymmetry": 0.79}, "O1": {"Vzz_1e21_V_per_m2": -10.9, "asymmetry": 0.71, "isotope": "17O", "quadrupole_coupling_size_MHz": 6.73, "highest_NQR_line_MHz": 1.87}, "O2": {"Vzz_1e21_V_per_m2": -12.3, "asymmetry": 0.42, "isotope": "17O", "quadrupole_coupling_size_MHz": 7.61, "highest_NQR_line_MHz": 2.21}, "N1": {"Vzz_1e21_V_per_m2": 6.21, "asymmetry": 0.32, "isotope": "14N", "quadrupole_coupling_size_MHz": 3.07, "highest_NQR_line_MHz": 2.54}, "N2": {"Vzz_1e21_V_per_m2": -6.36, "asymmetry": 0.16, "isotope": "14N", "quadrupole_coupling_size_MHz": 3.14, "highest_NQR_line_MHz": 2.49}, "N3": {"Vzz_1e21_V_per_m2": -0.87, "asymmetry": 0.4, "isotope": "14N", "quadrupole_coupling_size_MHz": 0.432, "highest_NQR_line_MHz": 0.368}, "N4": {"Vzz_1e21_V_per_m2": -5.67, "asymmetry": 0.08, "isotope": "14N", "quadrupole_coupling_size_MHz": 2.8, "highest_NQR_line_MHz": 2.16}, "N5": {"Vzz_1e21_V_per_m2": -2.02, "asymmetry": 0.22, "isotope": "14N", "quadrupole_coupling_size_MHz": 0.999, "highest_NQR_line_MHz": 0.804}, "H1": {"Vzz_1e21_V_per_m2": 2.74, "asymmetry": 0.04, "isotope": "2H", "quadrupole_coupling_size_MHz": 0.189, "highest_NQR_line_MHz": 0.144}, "H2": {"Vzz_1e21_V_per_m2": 2.81, "asymmetry": 0.03, "isotope": "2H", "quadrupole_coupling_size_MHz": 0.194, "highest_NQR_line_MHz": 0.147}, "H3": {"Vzz_1e21_V_per_m2": 2.76, "asymmetry": 0.05, "isotope": "2H", "quadrupole_coupling_size_MHz": 0.19, "highest_NQR_line_MHz": 0.145}}}, "ground_state": {"method": "r²SCAN+rVV10", "program": "dft", "energy_above_hull_meV_per_atom": 315, "magnetic_order": "antiferromagnetic"}, "notes_on_the_results": {"notes": ["By Löwdin's projections, Cu1's d orbitals hold 9.34 electrons, and dxy + dx²−y² − (dxz + dyz)/2 − dz² is −0.57, with z along the axis of Vzz; Cu2's d orbitals hold 9.31 electrons, and dxy + dx²−y² − (dxz + dyz)/2 − dz² is +0.59, with z along the axis of Vzz. These counts move charge from anions to cations, so they compare only between sites with like neighbours, and to about 0.03 electron. A positive imbalance makes Vzz more positive, but uneven p orbitals, which aren't counted, often outweigh it.", "Where the asymmetry is near 1, Vzz's sign and axis say little.", "The remaining notes are on the crystal's structure and ground state.", "Its volume ends 6% smaller than in the measured structure from which it began. The calculation leaves out thermal and zero-point expansion."]}, "run_times": {"this_property": ["r²SCAN+rVV10 single point with electric field gradients (128 atoms, 36 k-points, spin-polarised): 5.0 min on 16 vCPUs (AMD EPYC).", "r²SCAN+rVV10 single point (128 atoms, 36 k-points, spin-polarised): 6.4 min on 16 vCPUs (AMD EPYC).", "Together these used 3.1 vCPU-hours."]}}